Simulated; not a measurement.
{"formula": "Y3CuGeS7", "space_group": "P6_3", "property": "phonon spectrum", "method": {"name": "harmonic phonons by finite displacements in r²SCAN", "program": "The DFT code for the forces and phonopy 4.13 for the interpolation, with our own scripts for the force constants and sums", "known_error": "In our tests of r²SCAN on insulators without moments, the highest optical frequency at Γ, without any longitudinal shift, was typically 1.3% from the measured one (91 crystals) and the entropy at 298 K 1.2% (62), with nine in ten within about 6 and 4%, but one soft polar mode was 30% too low."}, "notes": ["The force constants are from frozen waves at 4 distinct wavevectors, on a superlattice that is at least 11 Å across.", "The LO–TO splitting is from Born charges and ε∞ found by perturbation theory with r²SCAN.", "The optical frequencies at Γ are without the shift of the longitudinal modes.", "The sums over the modes are given whether or not the crystal survives to each temperature, and leave out anharmonicity and thermal expansion.", "An instability between the calculated wavevectors could be missed, as could a weak one to a uniform strain.", "The Debye temperature is that of a Debye spectrum with the same mean frequency, and can lie far from the usual one, which rests on the sound waves.", "The dispersion's lines are in the reciprocal axes of the conventional cell, and run from Γ up to the wave that doubles the primitive cell. A point with * is interpolated, which is least sure for the lowest branches, and can make a real mode imaginary. At ζ = 0 the longitudinal modes have their shift for that direction.", "The remaining notes are on the crystal's structure and ground state.", "r²SCAN puts Cu's and Ag's filled d levels too high, so such a compound's gap is typically 0.6 to 1.1 eV too narrow, and can close."], "values": {"has_imaginary_modes": false, "highest_frequency_cm-1": 436, "optical_frequencies_at_gamma_cm-1": [57, 74, 86, 93, 93, 97, 97, 102, 102, 102, 107, 115, 115, 120, 120, 124, 124, 125, 125, 139, 139, 141, 145, 145, 165, 172, 173, 185, 185, 192, 192, 199, 203, 205, 205, 214, 218, 218, 222, 222, 226, 226, 239, 242, 247, 247, 255, 256, 256, 256, 282, 284, 284, 296, 296, 312, 324, 332, 332, 333, 333, 369, 370, 386, 386, 399, 399, 425, 425], "highest_longitudinal_frequency_at_gamma_cm-1": 436, "frequencies_at_zone_boundary_cm-1": {"M": [51, 52, 57, 59, 78, 85, 89, 90, 92, 94, 94, 99, 105, 107, 109, 114, 117, 120, 123, 125, 126, 131, 134, 145, 147, 149, 153, 160, 161, 168, 182, 186, 191, 194, 197, 200, 200, 206, 211, 218, 218, 222, 222, 225, 227, 242, 243, 248, 251, 252, 259, 260, 279, 282, 290, 293, 301, 306, 316, 325, 330, 332, 332, 335, 370, 370, 386, 395, 399, 401, 425, 425], "A": [62, 62, 68, 68, 78, 78, 79, 79, 79, 79, 93, 93, 107, 107, 114, 114, 117, 117, 127, 127, 129, 129, 136, 136, 148, 148, 152, 152, 182, 182, 182, 182, 182, 182, 205, 205, 207, 207, 219, 219, 230, 230, 234, 234, 234, 234, 252, 252, 255, 255, 261, 261, 282, 282, 284, 284, 299, 299, 319, 319, 331, 331, 332, 332, 375, 375, 391, 391, 392, 392, 427, 427], "L": [63, 63, 67, 67, 77, 77, 81, 81, 88, 88, 97, 97, 100, 100, 116, 116, 118, 118, 128, 128, 129, 129, 139, 139, 144, 144, 154, 154, 177, 177, 182, 182, 188, 188, 200, 200, 211, 211, 221, 221, 223, 223, 230, 230, 238, 238, 246, 246, 253, 253, 262, 262, 281, 281, 286, 286, 301, 301, 320, 320, 330, 330, 333, 333, 376, 376, 391, 391, 392, 392, 427, 427]}, "dispersion_cm-1": {"(ζ, 0, 0)": {"ζ = 0": [0, 0, 0, 57, 74, 86, 93, 93, 97, 97, 102, 102, 102, 107, 115, 116, 120, 120, 124, 124, 125, 129, 139, 139, 141, 145, 150, 165, 172, 173, 185, 187, 192, 192, 199, 203, 205, 206, 214, 217, 217, 222, 224, 226, 226, 239, 242, 247, 255, 256, 256, 256, 282, 284, 284, 292, 296, 312, 312, 324, 332, 332, 333, 335, 369, 370, 386, 398, 399, 399, 425, 425], "ζ = 1/4*": [30, 31, 51, 60, 72, 85, 87, 91, 92, 95, 97, 101, 104, 112, 114, 116, 119, 120, 122, 123, 127, 130, 136, 141, 146, 147, 151, 160, 169, 172, 184, 186, 192, 193, 198, 202, 202, 203, 213, 218, 219, 221, 223, 226, 226, 241, 242, 247, 252, 255, 257, 259, 280, 283, 287, 293, 298, 310, 314, 324, 331, 332, 333, 335, 369, 370, 386, 396, 399, 401, 425, 425], "ζ = 1/2": [51, 52, 57, 59, 78, 85, 89, 90, 92, 94, 94, 99, 105, 107, 109, 114, 117, 120, 123, 125, 126, 131, 134, 145, 147, 149, 153, 160, 161, 168, 182, 186, 191, 194, 197, 200, 200, 206, 211, 218, 218, 222, 222, 225, 227, 242, 243, 248, 251, 252, 259, 260, 279, 282, 290, 293, 301, 306, 316, 325, 330, 332, 332, 335, 370, 370, 386, 395, 399, 401, 425, 425]}, "(ζ, ζ, 0)": {"ζ = 0": [0, 0, 0, 57, 74, 86, 93, 93, 97, 97, 102, 102, 102, 107, 115, 116, 120, 120, 124, 124, 125, 129, 139, 139, 141, 145, 150, 165, 172, 173, 185, 187, 192, 192, 199, 203, 205, 206, 214, 217, 217, 222, 224, 226, 226, 239, 242, 247, 255, 256, 256, 256, 282, 284, 284, 292, 296, 312, 312, 324, 332, 332, 333, 335, 369, 370, 386, 398, 399, 399, 425, 425], "ζ = 1/3*": [53, 61, 67, 67, 70, 70, 83, 85, 97, 97, 99, 99, 102, 109, 114, 114, 118, 118, 120, 120, 130, 130, 140, 140, 147, 154, 154, 157, 163, 163, 181, 187, 187, 196, 197, 197, 202, 210, 210, 216, 220, 220, 225, 225, 226, 242, 246, 249, 249, 250, 260, 260, 277, 286, 286, 300, 300, 303, 316, 325, 330, 330, 334, 334, 370, 370, 385, 398, 398, 400, 425, 425], "ζ = 1/2": [51, 52, 57, 59, 78, 85, 89, 90, 92, 94, 94, 99, 105, 107, 109, 114, 117, 120, 123, 125, 126, 131, 134, 145, 147, 149, 153, 160, 161, 168, 182, 186, 191, 194, 197, 200, 200, 206, 211, 218, 218, 222, 222, 225, 227, 242, 243, 248, 251, 252, 259, 260, 279, 282, 290, 293, 301, 306, 316, 325, 330, 332, 332, 335, 370, 370, 386, 395, 399, 401, 425, 425]}, "(0, 0, ζ)": {"ζ = 0": [0, 0, 0, 59, 77, 86, 93, 93, 97, 97, 102, 102, 102, 107, 115, 115, 120, 120, 124, 124, 125, 125, 139, 139, 142, 145, 145, 165, 173, 185, 185, 192, 192, 193, 199, 205, 205, 211, 217, 217, 221, 222, 222, 226, 226, 242, 245, 247, 247, 256, 256, 256, 282, 284, 284, 285, 296, 296, 312, 329, 332, 332, 333, 333, 370, 370, 386, 386, 399, 399, 425, 436], "ζ = 1/4*": [42, 44, 58, 73, 79, 79, 84, 84, 85, 86, 92, 97, 98, 108, 113, 114, 115, 117, 125, 126, 130, 132, 143, 144, 148, 148, 150, 160, 172, 178, 182, 186, 190, 190, 200, 200, 206, 213, 214, 222, 223, 223, 227, 230, 232, 243, 248, 250, 252, 252, 256, 264, 278, 281, 283, 292, 294, 298, 315, 325, 331, 332, 332, 333, 372, 374, 387, 388, 396, 396, 425, 433], "ζ = 1/2": [62, 62, 68, 68, 78, 78, 79, 79, 79, 79, 93, 93, 107, 107, 114, 114, 117, 117, 127, 127, 129, 129, 136, 136, 148, 148, 152, 152, 182, 182, 182, 182, 182, 182, 205, 205, 207, 207, 219, 219, 230, 230, 234, 234, 234, 234, 252, 252, 255, 255, 261, 261, 282, 282, 284, 284, 299, 299, 319, 319, 331, 331, 332, 332, 375, 375, 391, 391, 392, 392, 427, 427]}}, "density_of_states": {"bin_width_cm-1": 25, "percent_of_modes": [0, 1, 5, 10, 10, 9, 5, 8, 10, 8, 6, 7, 4, 6, 2, 6, 0, 2]}, "mean_frequency_cm-1": 210, "mean_frequency_by_element_cm-1": {"Y": 134, "Cu": 146, "Ge": 216, "S": 251}, "debye_temperature_of_the_mean_frequency_K": 402, "widest_gap_cm-1": 34, "branch_groups": [{"branches": 52, "range_cm-1": [0, 264], "kinetic_energy_percent": {"S": 49, "Y": 34}}, {"branches": 12, "range_cm-1": [277, 335], "kinetic_energy_percent": {"S": 86}}, {"branches": 2, "range_cm-1": [369, 376], "kinetic_energy_percent": {"S": 99}}, {"branches": 4, "range_cm-1": [385, 401], "kinetic_energy_percent": {"S": 71, "Ge": 28}}, {"branches": 2, "range_cm-1": [425, 436], "kinetic_energy_percent": {"S": 69, "Ge": 30}}], "zero_point_energy_meV_per_atom": 39.0, "vibrational_free_energy_meV_per_atom": {"50 K": 39, "100 K": 36, "200 K": 20, "298 K": -6, "600 K": -126, "1000 K": -344}, "vibrational_entropy_J_per_K_mol_atoms": {"50 K": 2.6, "100 K": 8.9, "200 K": 20.7, "298 K": 29.3, "600 K": 45.8, "1000 K": 58.3}, "isochoric_heat_capacity_J_per_K_mol_atoms": {"50 K": 5.5, "100 K": 13.1, "200 K": 20.3, "298 K": 22.6, "600 K": 24.3, "1000 K": 24.7}, "isochoric_specific_heat_at_298_K_J_per_g_K": 0.432, "mean_on_site_force_constant_N_per_m": {"Y": 112, "Cu": 111, "Ge": 273, "S": 134}, "rms_displacement_along_one_axis_at_298_K_Å": {"Y": 0.091, "Cu": 0.11, "Ge": 0.082, "S": 0.089}, "rms_displacement_along_one_axis_at_0_K_Å": {"Y": 0.041, "Cu": 0.05, "Ge": 0.04, "S": 0.051}, "rms_displacement_by_axis_at_298_K_Å": {"Y": {"c": 0.1, "perpendicular to c": 0.087}, "Cu": {"c": 0.143, "perpendicular to c": 0.09}, "Ge": {"c": 0.074, "perpendicular to c": 0.085}, "S": {"c": 0.095, "perpendicular to c": 0.087}}}, "structure": {"cell": {"a": 9.844, "c": 5.855}, "sites": [["Y", "6c", 0.1359, 0.3582, 0], ["Cu", "2a", 0, 0, 0.0673], ["Ge", "2b", "1/3", "2/3", 0.4185], ["S", "2b", "1/3", "2/3", 0.7929], ["S", "6c", 0.0987, 0.577, 0.2593], ["S", "6c", 0.1013, 0.2581, 0.5462]], "relaxed_in": "r²SCAN", "starting_structure": "a calculated one from the Materials Project"}, "ground_state": {"method": "r²SCAN", "program": "dft", "energy_above_hull_meV_per_atom": 0, "magnetic_order": "none"}, "notes_on_the_results": {"notes": ["The zone's boundary is listed only where a wave doubles the cell. The softest mode there has 38% of its kinetic energy on Y, 29% on Cu and 28% on S. Cu moves furthest."]}, "run_times": {"this_property": ["r²SCAN single point (24 atoms, 72 k-points): 44 s on 4 vCPUs (AMD EPYC).", "r²SCAN single point, 108 runs: from 15 s (24 atoms, 72 k-points) to 2.5 min (48 atoms, 36 k-points) on 16 vCPUs, summing to 92 min.", "r²SCAN DFPT permittivity and Born charges with their ground state (24 atoms, 45 k-points, further k-points of its own for the field's response): 34 s on 16 vCPUs (AMD EPYC).", "phonopy, phonon spectrum and thermal properties from given force constants (24 atoms): 5 s on 4 vCPUs (AMD EPYC).", "phonopy, phonon density of states from given force constants (24 atoms): 3 s on 4 vCPUs (AMD EPYC).", "phonopy, phonon dispersion from given force constants (24 atoms): 2 s on 4 vCPUs (AMD EPYC).", "Together these used 25 vCPU-hours."]}}